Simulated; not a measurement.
{"formula": "Rb2NiS2", "space_group": "Immm", "property": "refractive index and optical absorption", "method": {"name": "r²SCAN+rVV10 by independent particles, moved to HSE06's gap, without excitons, local fields, phonons or spin–orbit coupling", "program": "dft"}, "notes": ["The onsets share the error of HSE06's gap. In our tests on eight compounds of Cr, Fe, Co or Ni without moments, HSE06's gap was always wider than the measured one, by 0.5 to 2.3 eV, about as much as it lay above plain r²SCAN's.", "Coordinates of k are in the reciprocal axes of the conventional cell."], "caution": "Some of these results are doubtful; see the notes after them.", "values": {"refractive_index_at_long_wavelengths": 2.13, "electronic_permittivity": 4.55, "refractive_index_at_589_nm": 2.24, "refractive_index_at_589_nm_by_polarisation": {"along a": 2.53, "along b": 2.18, "along c": 1.96}, "birefringence_at_long_wavelengths": 0.454, "birefringence_at_589_nm": 0.568, "abbe_number": 14, "onset_of_direct_absorption_at_1_per_μm_eV": 3.23, "onset_above_band_gap_eV": 0.59, "onset_of_direct_absorption_at_10_per_μm_eV": 3.96, "direct_absorption_at_589_nm_per_μm": 0, "efficiency_of_an_ideal_solar_cell_0.5_μm_thick_by_direct_absorption_percent": 2.0}, "structure": {"cell": {"a": 3.436, "b": 7.238, "c": 9.772}, "sites": [["Rb", "4i", 0, 0, 0.3104], ["Ni", "2b", 0, 0.5, 0.5], ["S", "4g", 0, 0.1997, 0]], "relaxed_in": "r²SCAN+rVV10", "starting_structure": "a calculated one from the Alexandria database"}, "ground_state": {"method": "r²SCAN+rVV10", "program": "dft", "energy_above_hull_meV_per_atom": 3, "magnetic_order": "none"}, "notes_on_the_results": {"notes": ["The shift to HSE06's gap, of 1.73 eV, is probably set by d or f levels. It would then be false for the other transitions, and this spectrum far from the real one.", "Every transition is moved up by 1.73 eV, which makes the least direct gap 3.10 eV, as in HSE06. The band gap in HSE06 is 2.64 eV, and without phonons nothing is absorbed between the two.", "The transition across r²SCAN+rVV10's least direct gap, at a point near k = (0.22, 0.47, 0), is forbidden or nearly so: its Kane energy 2|p|²/m is under 0.01 eV. The first transition at that point whose mean Kane energy is 1 eV or more lies 1.30 eV higher.", "Some polarisation reaches 1 per μm at 3.18 eV, and at 3.53 eV all of them do, a spread of 0.35 eV. By axis, it is first reached at 3.19 eV along a, 3.53 eV along b and 3.24 eV along c. In between, the strongest absorption falls back to 1.4 per μm, at 3.48 eV.", "Up to 10 eV, the mean ε₂, smoothed by 0.1 eV, has peaks of 8.4 at 4.4 eV, 3.6 at 5.7 eV, 5.5 at 6.9 eV and 4.8 at 9.7 eV.", "Sunlight (AM1.5G) offers 4.6 mA/cm² above the band gap of 2.64 eV, of which a film 500 nm thick on a mirror, with no reflection at its front, absorbs 0.9 by direct transitions. With only the radiative loss of a perfect absorber with that gap, a film's efficiency would be 2.0%. With so indirect a gap a real film also absorbs with a phonon's help, as silicon does, and could be far more efficient. That is as uncertain as the absorption near the edge.", "The shift exceeds the gap that it corrects, so the strength of the absorption near the edge is uncertain.", "The remaining notes are on the crystal's structure and ground state.", "Learned potentials relaxed some other structures of this formula and put them higher, and DFT didn't calculate them, so one may still be lower.", "At its size, the gap in r²SCAN+rVV10 is typically 20 to 40% too narrow, by our tests, and can be under half the real one."], "on_the_method": {"known_error": "In our test on pyrite, in which so large a shift was set by d levels, this method put the edge of absorption over 1 eV too high."}}, "run_times": {"this_property": ["HSE06 single point with band energies (5 atoms, 135 k-points, bands at 11 k-points): 9 s on 16 vCPUs (Intel Xeon).", "r²SCAN+rVV10 single point with independent-particle optics (5 atoms, 288 k-points, 144-point k-mesh for the optics, 52 bands, k·p interpolation between the k-points): 42 s on 4 vCPUs (Intel Xeon).", "r²SCAN+rVV10 single point with independent-particle optics (5 atoms, 288 k-points, 1 k-point for the optics, 14 empty bands): 18 s on 4 vCPUs (Intel Xeon).", "Together these used 6.4 vCPU-minutes."]}}